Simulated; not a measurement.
{"what": "The least recoil energy that knocks WF off a surface, as in sputtering and in the ion step of plasma atomic layer etching", "surface": "bare W(110), then modified (added F: 18 in the cell, or 21.2 per nm²)", "kick": "It's given to the group WF, led by its W, with ligands that it shared with its neighbours, along the outward normal. All its atoms get the same velocity, whereas a real collision usually hits one. Of a recoil of the W alone, only 91% would be the motion of the group as a whole, so its threshold could be quite different.", "series": "Other records change the material, its ending, the modifier, its coverage, the kicked atoms or the angle.", "method": "Born–Oppenheimer molecular dynamics in plane-wave PAW DFT, with r²SCAN in VASP, a cutoff of 400 eV and no dipole correction. It has a shifted 2×2 mesh, Gaussian smearing of 0.2 eV, whose free energy it follows, and the PAW files F and W.", "search": "The kicked atoms are given one common velocity, and the rest start still, at 0 K. Velocity Verlet moves them on VASP's forces, with no thermostat and a time step that keeps each move under about 0.1 Å. As bonds stretch, the electrons are solved again from spin-polarised starts, and a lower state is taken. A trial near the threshold then goes back to about where that state became the lower. The energy that it still gains is added to the outward motion of the kicked atoms and their ligands. A trial ends once the leading atom has turned back, or has come clear, with whatever it carries, by 2.5 Å more than the covalent radii's sum and at least 4 Å, or by 0.8 Å less once it's over the whole slab and pulled by under 0.2 eV/Å. One that does neither in 1.6 ps or 700 steps, or that nears the slab's next image, counts as not leaving. One that is clear counts as leaving if it has energy to spare. That is its kinetic energy along the normal, less the binding that remains and the numerical drift of the total energy, of which a hot molecule, or one with atoms that weren't kicked, is charged only its rise's share. The binding comes from the slab and the fragment calculated apart, each neutral and as it stands. Kicks are tried until one that takes it off and one that doesn't lie within 6%. That assumes that a stronger kick never does less, which can fail where the atom runs into others or can take them with it.", "limits": "This is one site and one direction, and counts only the first flight. What leaves is taken to be neutral, and the electrons stay in their lowest state that was found. Their total spin is free to change, which a real flight may be too quick for, and would then cost more. There are no vibrations, which would spread the threshold, and no spin–orbit coupling, which would lower it for a heavy open-shell atom. It isn't the ion energy at which sputtering begins, since an ion passes on only part of its energy, and that has to be turned outwards.", "check_against_measurements": "Three thresholds in r²SCAN were checked against electron-beam damage. A threshold's largest part is the energy to free an atom, which was checked by 24 elements' cohesive energies, without zero-point or spin–orbit terms. In r²SCAN those are a mean of 0.36 eV (6%) off, and the differences between elements 0.51 eV (25%), of which 94% have the right sign. The three thresholds meet the marks that were set beforehand, but those differences miss theirs, of 20%, so a comparison between elemental solids is rough. W's own cohesive energy is 8.06 eV, 9.4% under the measured one (Kittel, 2005). Its bonds to other elements weren't checked.", "slab": "W₆₀F₁₈, over 85 Å². The slab was cut from the bulk crystal, with 5 atomic layers. The lowest 2 are held at the bulk's places. The modified layer is the lowest, in r²SCAN+rVV10 in our DFT code, of those that learned potentials proposed after 19,731 trial structures. A plasma leaves a layer that is less ordered, and often thicker. Its lattice is r²SCAN+rVV10's, from our DFT code. Its free atoms were relaxed in r²SCAN in VASP, to a largest force of 0.02 eV/Å.", "threshold_in_r²SCAN": {"no_threshold": "The search was stopped unfinished, for want of computing time. A kick of 13.33 eV took the W off, as WF₂. The threshold may be much lower."}, "the_kicked_atoms": {"about": "In r²SCAN, before the kick. Bonds are judged by distance, up to 1.25 times the covalent radii's sum, but none is counted between a compound's cations, and only one for an H on a non-metal. Bader's charges scatter by about 0.1 e between like atoms.", "kicked_mass_Da": 202.8, "depth_of_the_W_under_the_highest_atom_Å": 6.03, "bonds_to_the_rest_Å": {"W–W": [2.51, 2.57, 2.62, 2.77, 2.87, 2.98, 3.01, 3.1, 3.24], "W–F": [2.21], "F–W": [2.08]}, "bonds_within_the_group_Å": {"W–F": [2.08]}, "in_the_way": "Going straight, a kicked W would pass 1.61 Å from F 63. They're 2.21 Å apart at rest, and their covalent radii sum to 2.19. So it probably has to squeeze past, and the threshold may not be a measure of its bonds alone.", "Bader_charges_e": {"the_kicked_W": 0.51, "the_whole_group": -0.12, "mean_of_the_atoms_that_hold_it": {"F": -0.67, "W": 0.41}}}, "frozen_removal_energy": {"about": "The energy to take the kicked atoms far away with every atom frozen, theirs and the slab's, as single points on the r²SCAN structure. The slab and the free atoms are each neutral, and each the lowest that a few starting spins led to. The other methods start from r²SCAN's electronic states, and only rVV10 has long-range dispersion. Nothing relaxes, so it's more than a desorption energy.", "eV": {"r²SCAN": 9.31, "r²SCAN+rVV10": 9.87, "PBEsol": 10.46, "RPBE": 7.99}, "the_methods": "agree that it costs energy", "spread_eV": 2.47, "spread_%_of_r²SCAN's": 26.6, "moments_in_r²SCAN_μB": {"free WF": 5, "the slab that is left": 0.0}}, "trials_in_r²SCAN": [{"kick_eV": 13.33, "outcome": "WF₂ leaves", "after_fs": 546, "steps_calculated": 204, "highest_rise_of_the_group's_centre_Å": 8.07, "drift_of_the_total_energy_%_of_the_kick": 0.4}], "tests_of_the_method": {"The frozen removal energy in r²SCAN on a shifted 4×4 mesh": {"eV": 9.33, "difference_eV": 0.02, "difference_%": 0.2}}, "structure": {"about": "In Å, with atoms counted from 0.", "cell": [[10.485, 0.0, 0.0], [-3.813, 8.088, 0.0], [0.0, 0.0, 28.7]], "symbols": ["W", "W", "W", "W", "W", "W", "W", "W", "W", "W", "W", "W", "W", "W", "W", "W", "W", "W", "W", "W", "W", "W", "W", "W", "W", "W", "W", "W", "W", "W", "W", "W", "W", "W", "W", "W", "W", "W", "W", "W", "W", "W", "W", "W", "W", "W", "W", "W", "W", "W", "W", "W", "W", "W", "W", "W", "W", "W", "W", "W", "F", "F", "F", "F", "F", "F", "F", "F", "F", "F", "F", "F", "F", "F", "F", "F", "F", "F"], "positions": [[-0.477, 4.718, 2.0], [0.0, 7.414, 2.0], [1.43, 0.674, 2.0], [1.906, 3.37, 2.0], [2.383, 6.066, 2.0], [4.289, 2.022, 2.0], [4.766, 4.718, 2.0], [5.242, 7.414, 2.0], [6.672, 0.674, 2.0], [7.149, 3.37, 2.0], [-2.86, 6.066, 2.0], [-0.953, 2.022, 2.0], [0.953, 5.392, 4.235], [5.242, 0.0, 4.235], [2.86, 1.348, 4.235], [3.336, 4.044, 4.235], [3.813, 6.74, 4.235], [5.719, 2.696, 4.235], [6.196, 5.392, 4.235], [0.0, 0.0, 4.235], [8.102, 1.348, 4.235], [-1.906, 4.044, 4.235], [-1.43, 6.74, 4.235], [0.477, 2.696, 4.235], [2.384, 6.06, 6.473], [6.68, 0.673, 6.478], [4.296, 2.028, 6.467], [4.761, 4.712, 6.461], [3.797, 6.725, 8.697], [8.063, 1.356, 8.715], [5.719, 2.701, 8.703], [6.208, 5.402, 8.67], [5.232, 7.418, 10.837], [-0.642, 4.617, 14.916], [7.234, 3.552, 10.842], [-3.022, 6.043, 10.999], [7.148, 3.373, 6.448], [11.44, -2.011, 6.476], [9.055, -0.673, 6.466], [9.529, 2.019, 6.474], [8.569, 4.046, 8.648], [12.87, -1.354, 8.747], [10.462, 0.02, 8.742], [10.952, 2.715, 8.69], [9.96, 4.677, 10.755], [3.929, -0.553, 11.02], [11.973, 0.719, 10.699], [1.875, 3.304, 10.866], [8.102, 8.754, 6.467], [12.388, 3.366, 6.48], [10.009, 4.729, 6.446], [10.49, 7.418, 6.477], [9.55, 9.428, 8.698], [13.829, 4.073, 8.717], [11.424, 5.407, 8.712], [11.903, 8.07, 8.697], [10.937, 10.171, 10.915], [4.749, 4.77, 10.808], [12.655, 5.977, 11.011], [2.877, 8.74, 10.799], [13.027, 10.211, 12.211], [0.611, 5.943, 15.172], [12.538, 4.5, 12.515], [-1.691, 7.327, 12.216], [-0.793, 4.344, 16.725], [-1.984, 5.884, 14.947], [1.053, 2.005, 12.27], [-1.857, 3.277, 14.569], [4.397, 3.52, 12.43], [-0.5, 4.934, 12.998], [0.724, 3.385, 14.773], [3.929, 0.923, 12.557], [5.064, -1.233, 12.643], [4.358, 8.621, 12.228], [6.411, 7.085, 12.49], [-3.102, 4.726, 12.613], [9.05, 3.027, 11.712], [3.969, 6.074, 12.271]], "held_atoms": [0, 1, 2, 3, 4, 5, 6, 7, 8, 9, 10, 11, 12, 13, 14, 15, 16, 17, 18, 19, 20, 21, 22, 23], "kicked_atoms": [46, 66], "direction_of_the_kick": [0, 0, 1], "moves_of_over_0.2_Å_by_the_end_of_the_trial_at_13.33_eV": {"W 32": [0.09, -0.13, -0.16], "W 33": [-0.13, 0.69, 0.82], "W 35": [0.06, 0.03, -0.23], "W 45": [-0.33, -0.25, -0.19], "W 46": [0.11, 0.19, 8.18], "W 47": [0.08, 0.18, -0.11], "W 58": [-0.05, 0.22, -0.05], "W 59": [-0.16, 0.12, 0.09], "F 60": [0.43, 0.07, 0.3], "F 61": [-2.68, 0.88, 0.44], "F 62": [-0.57, 0.14, -0.05], "F 63": [0.0, -0.24, -0.05], "F 64": [-0.15, 0.88, 0.84], "F 65": [0.0, -1.91, 0.8], "F 66": [-0.76, -2.42, 7.06], "F 67": [2.26, 0.64, 1.22], "F 68": [-0.97, -0.44, -0.2], "F 69": [-0.21, 0.35, 0.95], "F 70": [-0.18, 3.06, 1.39], "F 71": [0.17, -0.24, -0.17], "F 72": [1.24, 0.54, -0.15], "F 73": [0.43, 0.0, -0.21], "F 74": [2.72, 3.38, 7.35], "F 75": [0.07, 0.26, -0.12], "F 76": [0.02, 0.41, 0.26], "F 77": [0.13, -0.4, 0.07]}}, "run_times": ["r²SCAN relaxation in VASP (78 atoms): 3,825 s on 32 vCPUs (AMD EPYC).", "single point in VASP (r²SCAN), 5 runs (75 to 78 atoms): 318 to 3,451 s each on 32 vCPUs (AMD EPYC, Intel Xeon).", "single points of a free atom or molecule in VASP, in several spin states (r²SCAN), 2 runs (2 to 3 atoms): 213 to 542 s each on 16 vCPUs (AMD EPYC, Intel Xeon).", "a leg of a r²SCAN trajectory in VASP, 15 runs (78 atoms): 4,611 to 19,988 s each on 32 vCPUs (AMD EPYC, Intel Xeon).", "single points in VASP (r²SCAN, r²SCAN+rVV10, PBEsol, RPBE), 2 runs (76 to 78 atoms): 427 to 2,181 s each on 32 vCPUs (Intel Xeon).", "single points of a free atom or molecule in VASP, in several spin states (r²SCAN, r²SCAN+rVV10, PBEsol, RPBE) (2 atoms): 252 s on 16 vCPUs (AMD EPYC).", "r²SCAN single point in VASP, with Bader's charges by critic2 (78 atoms): 245 s on 32 vCPUs (AMD EPYC)."]}